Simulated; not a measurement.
{"formula": "FeP2O6", "space_group": "C2/c", "property": "a calculation that gave no result", "of": {"calculation": "the dielectric response"}, "method": {"name": "the dielectric response, for the crystal as relaxed in r²SCAN+U (U = 2.5 eV on Fe)", "program": "dft"}, "notes": ["Perturbation theory here doesn't take r²SCAN+U with spin. So this calculation moves atoms for the vibrations and the Born charges, and takes the electronic permittivity from HSE06, or failing that from PBEsol. It also repeats the whole in PBEsol, for comparison.", "The remaining notes are on the crystal's structure and ground state.", "In our tests on oxides, the gap in r²SCAN with a U missed measured ones by 0.5 eV on average, and was about as often too wide as too narrow.", "r²SCAN+U can choose the wrong magnetic order, or give one to a crystal that really has none."], "structure": {"cell": {"a": 11.972, "b": 8.397, "c": 9.97, "beta": 118.84}, "sites": [["Fe", "4c", 0.25, 0.25, 0], ["Fe", "4e", 0, 0.5501, 0.25], ["P", "8f", 0.0108, 0.2352, 0.4779], ["P", "8f", 0.1942, 0.0056, 0.6974], ["O", "8f", 0.0371, 0.3744, 0.4083], ["O", "8f", 0.0452, 0.2591, 0.9166], ["O", "8f", 0.0777, 0.113, 0.1548], ["O", "8f", 0.1401, 0.1362, 0.5644], ["O", "8f", 0.2029, 0.4197, 0.8187], ["O", "8f", 0.2273, 0.077, 0.8471]], "relaxed_in": "r²SCAN+U (U = 2.5 eV on Fe)", "starting_structure": "a measured one from the Crystallography Open Database"}, "ground_state": {"method": "r²SCAN+U", "program": "dft", "energy_above_hull_meV_per_atom": 0, "magnetic_order": "antiferromagnetic"}, "notes_on_the_results": {"notes": ["It was stopped before it finished."]}, "run_times": {"this_calculation": ["r²SCAN+U finite-difference Γ-point phonons with their ground state, unfinished (72 atoms, 18 k-points, spin-polarised): 5.5 h on 16 vCPUs (AMD EPYC)."]}}